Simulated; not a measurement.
{"formula": "Be2SiO4", "space_group": "R-3", "property": "effective masses", "method": {"name": "r²SCAN without spin–orbit coupling or phonons, as the bare bands' conductivity masses, averaged over each edge's carriers at 300 K", "program": "The DFT code and BoltzTraP2 26.3.1", "known_error": "We have no test on bands as narrow as its holes', whose masses depend strongly on the functional, and whose real carriers often hop as small polarons, while in our tests the electrons' masses of 12 semiconductors were 8% off HSE06's."}, "notes": ["A carrier's mass is the harmonic mean over directions.", "The distance to the next band is the least at one k-point, among the states within 0.1 eV of the edge.", "Coordinates of k are in the reciprocal axes of the conventional cell.", "The remaining notes are on the crystal's structure and ground state.", "The gap in r²SCAN is typically 20 to 30% too narrow, by our tests."], "structure": {"cell": {"a": 12.465, "c": 8.241}, "sites": [["Be", "18f", 0.0156, 0.21, 0.4156], ["Be", "18f", 0.0174, 0.2117, 0.0844], ["Si", "18f", 0.0159, 0.2115, 0.7499], ["O", "18f", 0, 0.6671, 0.5834], ["O", "18f", 0.0868, 0.2089, 0.5847], ["O", "18f", 0.0881, 0.2095, 0.2498], ["O", "18f", 0.0877, 0.2098, 0.9152]], "relaxed_in": "r²SCAN", "starting_structure": "a measured one from the Crystallography Open Database"}, "values": {"electron_mass_mₑ": 0.52, "electron_density_of_states_mass_mₑ": 0.51, "effective_density_of_conduction_states_at_300_K_per_cm3": 9.2e+18, "conduction_bottom_at": "Γ", "distance_to_the_next_conduction_band_eV": 2.29, "hole_mass_mₑ": 3.7, "hole_masses_by_direction_mₑ": {"in the ab plane": 3.4, "along c": 4.4}, "hole_density_of_states_mass_mₑ": 5.3, "effective_density_of_valence_states_at_300_K_per_cm3": 3e+20, "valence_top_at": "near k = (0, 0, 0.39)", "distance_to_the_next_valence_band_eV": 0.01}, "ground_state": {"method": "r²SCAN", "program": "dft", "energy_above_hull_meV_per_atom": 0, "magnetic_order": "none"}, "run_times": {"this_property": ["r²SCAN single point with band energies, 6 runs (42 atoms, 3×3×3 k-mesh): from 10 s (bands at 30 k-points) to 37 s (bands at 320 k-points) on 16 vCPUs (AMD EPYC), summing to 2.4 min.", "r²SCAN single point with band energies (42 atoms, 3×3×3 k-mesh, bands at 1 k-point): 10 s on 4 vCPUs (AMD EPYC).", "BoltzTraP2, band interpolation and Boltzmann transport (42 atoms, 5 bands, 518 irreducible k-points): 15 s on 4 vCPUs (AMD EPYC).", "Together these used 39 vCPU-minutes."]}}